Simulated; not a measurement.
{"formula": "Pd6CuAu", "space_group": "P4/mmm", "property": "magnetic moments under pressure", "method": {"name": "r²SCAN, from cells of slightly less and more volume with the shape and atoms relaxed, at 0 K", "program": "dft", "known_error": "In our tests of r²SCAN on three strongly magnetic metals, the net moment's fall with pressure was within 12% of the measured one in two of them, but three times too small in YFe₂, and in 29 crystals whose d ln m/d ln V was 1 or more, another meta-GGA found no magnetic order in half, and typically differed by a factor of two in the rest."}, "notes": ["The values leave out spin–orbit coupling."], "caution": "The crystal's structure or ground state is in some doubt; see the notes after the results.", "structure": {"cell": {"a": 3.897, "c": 7.819}, "sites": [["Pd", "1a", 0, 0, 0], ["Pd", "1b", 0, 0, 0.5], ["Pd", "4i", 0, 0.5, 0.2395], ["Cu", "1c", 0.5, 0.5, 0], ["Au", "1d", 0.5, 0.5, 0.5]], "relaxed_in": "r²SCAN", "starting_structure": "a calculated one from the Alexandria database"}, "values": {"log_moment_slope_with_log_volume": 12.6, "hydrostatic_bulk_modulus_GPa": 176}, "ground_state": {"method": "r²SCAN", "program": "dft", "energy_above_hull_meV_per_atom": 1, "magnetic_order": "ferromagnetic", "kind_of_order_is_decided_in_this_method": false}, "notes_on_the_results": {"notes": ["With 2% less and more volume (steps of 0.02 in ln V), and the shape and atoms relaxed, in the same magnetic order, the pressure changes by +3.71 and −3.32 GPa, which is a bulk modulus of 176 GPa. Each 1% of volume changes a by 0.33% and c by 0.34%.", "The integral of the spin density's size, which is 0.12 μB per atom, changes by −28.08% when squeezed and by +22.31% when stretched, so d ln m/d ln V is 12.60. The net moment changes by −0.234 and +0.184 μB per formula unit.", "The remaining notes are on the crystal's structure and ground state.", "The magnetic order is undecided, since the lowest states are too close to rank with confidence. DFT often gives a metal weak moments that the real one lacks, so this one's may not be real.", "Spin–orbit coupling takes the ground state's largest spin moment from 0.26 to 0.18 μB."]}, "run_times": {"this_property": ["r²SCAN relaxation in a fixed cell, 7 runs (8 atoms, 810 k-points, spin-polarised): from 14 s to 22 s (both of those: 1 step) on 16 vCPUs (AMD EPYC), summing to 2.2 min."]}}